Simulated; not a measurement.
{"formula": "Bi2WO6", "space_group": "Aea2", "property": "point defect", "of": {"defect": "O vacancy", "site": ["O", "8b", 0.2341, 0.2494, 0.7131]}, "method": {"name": "HSE06 supercell at one k-point, with the atoms held where r²SCAN left them after a search in PBEsol, and corrected for its size", "program": "VASP 6.6.1, with our DFT code for the band gap and the permittivities, and pydefect 0.10.1 for the correction", "known_error": "Seven anion vacancies' levels were 0.5 eV from measured ones on average."}, "notes": ["VASP then ran HSE06 on three of the defect's structures and on the perfect cell, with the atoms held. Those are the states that were stable in r²SCAN or might become so, and the hybrid hasn't tested any other charge. The valence-band top is the perfect cell's highest level, moved by r²SCAN's step from its k-point to the true top, and the gap of 3.3 eV is HSE06's by our DFT code. These values leave out spin–orbit coupling, which hardly changes the ground state's gap.", "In such a compound of Bi and W, HSE06's gap may be too wide as well as too narrow, and the levels' depths err with it."], "caution": "Some of these results are doubtful; see the notes after them.", "values": {"host_band_gap_eV": 3.3, "stable_charges": [2, 0], "further_charges_may_be_stable": true, "transition_levels": [{"charges": "+2/0", "above_valence_band_eV": 2.71, "below_conduction_band_eV": 0.59}]}, "structure": {"cell": {"a": 5.496, "b": 16.562, "c": 5.518}, "sites": [["Bi", "8b", 0.0246, 0.1733, 0], ["W", "4a", 0, 0, 0.463], ["O", "8b", 0.0774, 0.1071, 0.3889], ["O", "8b", 0.2341, 0.2494, 0.7131], ["O", "8b", 0.2434, 0.4795, 0.1703]], "relaxed_in": "r²SCAN", "starting_structure": "a calculated one from the Materials Project"}, "ground_state": {"method": "r²SCAN", "program": "our DFT code", "energy_above_hull_meV_per_atom": 0, "magnetic_order": "none"}, "notes_on_the_results": {"notes": ["By its imaginary polar vibration the perfect crystal would distort at 0 K, and these numbers are for the undistorted form.", "Charges from +2 to 0 were calculated, in a supercell of 72 atoms whose images lie 10.3 Å apart. There, at one k-point, VASP relaxed nine defect structures with PBEsol, and then, with r²SCAN, the best at each charge that the defect held. A relaxation stops, often at its first step in the second functional, once it is predicted to gain under 4 meV more in the first or 8 meV in the second, and that gain is counted. One that runs out of steps may have up to 50 meV left. The size correction (after Kumagai and Oba) uses a static permittivity taken as 31 to 48 by axis. In our DFT code's perturbation theory with r²SCAN a polar vibration is imaginary, at 33i cm⁻¹, so the crystal has no static permittivity of its own, and that vibration is taken as real and very soft. Of three sites it is on the one that is lowest at a charge of +2, by 0.27 and 0.39 eV in PBEsol. Its other charges were started only there, and on another site its levels may differ.", "As the Fermi level rises through the gap, the defect's charge goes from +2 to 0. (+2/0) lies 2.71 eV above the valence-band top and 0.59 eV below the conduction-band bottom. It takes more than one electron at once (negative U), and there the charge +1 lies 0.24 eV higher. No negative state was found to be stable in the gap.", "Counting from the valence-band top, the study from r²SCAN's energies, in the same gap, has (+2/0) at 2.73 eV.", "At a charge of +2, its 4 nearest Bi (at first 2.18 to 2.59 Å away) move by 0.1 to 0.4 Å outwards. At a charge of 0, its 4 nearest Bi (at first 2.18 to 2.59 Å away) move by up to 0.1 Å outwards and 0.3 Å inwards.", "No run was made at a negative charge, since the search stops where PBEsol shows no level of the defect's own for more electrons, so such a state isn't ruled out.", "The remaining notes are on the crystal's structure and ground state.", "Without spin–orbit coupling, a wide gap in r²SCAN of an oxide of Bi is typically within about 10% of the measured edge of absorption."]}, "run_times": {"this_property": ["Our DFT code, r²SCAN single point (18 atoms, 36 k-points): 6 s on 4 vCPUs (AMD EPYC).", "Our DFT code, HSE06 single point (18 atoms, 36 k-points): 36 s on 16 vCPUs (AMD EPYC).", "Our DFT code, r²SCAN single point with band energies (18 atoms, 100 k-points, bands at 4 k-points): 16 s on 4 vCPUs (AMD EPYC).", "Our DFT code, r²SCAN DFPT Γ-point phonons, permittivity and Born charges with their ground state (18 atoms, 75 k-points, 144-point k-mesh for the field's response in a reduced basis): 8.1 min on 16 vCPUs (AMD EPYC).", "pydefect, finite-size charge corrections, 13 runs: 2 to 3 s each on 4 vCPUs (Intel Xeon), summing to 29 s.", "Its runs, timed or not, include those on the perfect crystal, and the semilocal search for the defect's structures."]}}